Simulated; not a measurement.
{"fragment": "MoF6", "formula": "MoF6", "covered_by": "NH*, 6 in the cell, or 5.3 a nm²", "face": "Mo(110)", "about": "Part of a network of reactions for the thermal atomic layer deposition of Mo on itself. The slab was cut from the crystal at rev-vdW-DF2's lattice (a = 3.149 Å), and is 6.7 Å thick, with its lowest 50% of atoms held. In rev-vdW-DF2's tests of this slab with Cl, CO and an adatom, a finer k-mesh than the energies' moved an energy of adsorption by up to 0.03 eV (1.5%), a wider cell (where the site was the same) by 0.02 eV (0.8%), and more held layers by 0.02 eV (0.9%), where the percentages are of those energies' mean size. ", "method": "Plane-wave PAW DFT in our DFT code. rev-vdW-DF2 made the structures and vibrations, from starts that learned potentials proposed, and r²SCAN+rVV10, optB88-vdW and RPBE are single points on those structures. optB88-vdW is close kin to rev-vdW-DF2, so their agreement shows little. RPBE has no dispersion, so it binds large fragments too weakly, to the slab and to each other. A star marks what is adsorbed. Energies are electronic, with no zero-point energy unless they say so. PET-MAD ran with D3 dispersion. The slab is Mo64, with its lowest 32 atoms held, in a cell of 1.12 nm² by 27.5 Å, with a dipole correction. Its k-mesh is 2×2 shifted for structures and 3×3 for energies, which are extrapolated from a Gaussian smearing of 0.2 eV. Each energy had a search for lower electronic states. rev-vdW-DF2's also tested for a magnet, and the other methods have spin only where it found one. In a bond or a structure the slab's atoms are marked (s) and the layer's (l), and z is from the slab's highest atom under the layer alone. Atoms count as bonded within 1.22 times the sum of their covalent radii plus 0.1 Å, and hollows of different stacking aren't told apart. Wavenumbers are with the slab held still, so by the reduced mass the stretch of a bond to one of its atoms is too low, by up to about half where that atom is much the lighter. The layer is held still too, so the stretch of a heavy atom's bond to one of its light atoms can be several times too low. The layer's copies are spectators, and whatever the equation names is added to them. Every structure has that same count, which stay whole on the slab but are arranged anew, and its energy is taken against the layer alone, as its own search arranged it, which needn't be the lowest way. What is added can squeeze the spectators into the rest of a small cell, which can cost more than on a wide face at this coverage. Only a metal atom that is added, bare or in a complex, may bond to spectators, and not if one of its ligands is their like. Any other bond to one counts as another species, and so as another step. Whether such a layer would form, or last at a process's temperature, isn't tested here.", "the_layer_alone_in_rev-vdW-DF2": {"copies_by_their_bonds": {"N to 3 Mo": 4, "N to 4 Mo": 2}}, "known_errors": ["Against 9 binding energies of H, O and small molecules on Ru, Rh and Ir, derived from measurements, the mean absolute error was 0.33 eV (29% of the mean size) in rev-vdW-DF2, 0.49 (43%) in r²SCAN+rVV10, 0.33 (29%) in optB88-vdW and 0.29 (25%) in RPBE. In rev-vdW-DF2, all of them were too strong. RPBE's error is mostly that of NH₃ and two alkanes, which it binds too weakly or not at all. In rev-vdW-DF2, 7 differences between them of over 0.2 eV (0.61 on average) were 25% off, and 100% had the right sign. So rev-vdW-DF2 missed our pass mark (0.2 eV and 25%, with differences under 50% off and 85% right in sign). Trends between faces are barely tested. No measured case had a halogen, a precursor or a large ligand, or was on Mo or a compound.", "In all 26 whole reactions that were checked against tabulated enthalpies (of metal halides, carbonyls and RuO₄), all four methods put the way from the gaseous precursor to the film too far uphill, by a mean 1.6 to 1.9 eV a molecule (47% to 57% of the mean size). Their spread doesn't show this error, and how it's shared among the steps is unknown.", "That check is of clean faces. Among spectators only two values were checked, water's binding among O on Ru and CO's barrier to burning among O on Rh (with 0.44 of a layer, against the measured 0.5), and the mean absolute error was 0.18 eV (20% of the mean size) in rev-vdW-DF2, 0.33 (37%) in r²SCAN+rVV10, 0.18 (21%) in optB88-vdW and 0.27 (30%) in RPBE. These are too few for a pass.", "A lower arrangement may exist. A fragment that is no step's reactant has seldom had such a start.", "Of 161 random states and tops on covered faces, a search twice as long from another seed found one lower by over 0.1 eV for 29 (18%), by 1.12 eV at most, and only a higher one for 25. It found one for 1 of the 2 that had none.", "In 14 random cases with no spin in the narrower cells, VASP's r²SCAN+rVV10 gave the saddles' heights over their two ends within 0.008 eV of this program's on average (1.0% of their mean size), and 0.04 eV at worst."], "search": "The learned potential PET-MAD relaxed 56 starts, and then 32 changes to the lowest. The starts brought the free molecule down onto the layer or into a hole in it, or took its poses from the clean face, so a lower form may lie behind a barrier. Some were set aside, as it broke up (5 starts). Another learned potential relaxed the lowest again. DFT relaxed 6 of the proposed structures.", "reaction": "MoF6(g) → MoF6*", "its_energy_eV": {"covered": {"rev-vdW-DF2": -2.57, "r²SCAN+rVV10": -3.34, "optB88-vdW": -2.8, "RPBE": -1.6, "range": "1.74 eV, 68% of their mean size (0.77 eV without RPBE)", "signs": "agree"}, "clean": {"rev-vdW-DF2": -2.59, "r²SCAN+rVV10": -3.37, "optB88-vdW": -2.81, "RPBE": -1.46}}, "rise_from_the_clean_face_eV": {"rev-vdW-DF2": 0.03, "r²SCAN+rVV10": 0.04, "optB88-vdW": 0.01, "RPBE": -0.14, "range": "0.18 eV, of values near zero (0.03 eV without RPBE)", "signs": "differ, but only by RPBE's"}, "in_rev-vdW-DF2": {"bonded": "F to 1 Mo (×3)", "bonded_on_the_clean_face": "Mo to 2 Mo; F to 1 Mo (×4)", "bonds_to_the_slab_Å": {"F2–Mo(s)": [2.18], "F4–Mo(s)": [2.11], "F6–Mo(s)": [2.13]}, "own_bonds_Å": {"Mo1–F2": 2.01, "Mo1–F3": 1.87, "Mo1–F4": 2.08, "Mo1–F5": 1.89, "Mo1–F6": 2.07, "Mo1–F7": 1.88}, "bader_charge_e": -1.42, "bader_charges_e": {"Mo1": 2.51, "F2": -0.7, "F3": -0.59, "F4": -0.72, "F5": -0.6, "F6": -0.72, "F7": -0.6}, "work_function_eV": {"the_layer_alone": 3.47, "with_it": 5.07}, "moment_of_the_cell_μB": 1.75, "wavenumbers_cm-1": "32 49 59 67 94 99 130 146 170 192 218 220 261 268 301 385 390 413 578 626 641", "to_the_nearest_spectators_Å": ["F6–N(l) 2.97", "F6–N(l) 3.55", "F2–N(l) 3.56"], "structure_Å": "Mo1 0.00 0.00 3.37; F2 1.22 -0.85 2.02; F3 -1.40 1.03 4.05; F4 -1.41 -0.82 2.08; F5 1.47 0.58 4.39; F6 0.33 1.61 2.11; F7 -0.11 -1.58 4.38; Mo(s) 1.06 -0.74 -0.15; Mo(s) -1.72 -0.70 0.00; Mo(s) 0.15 1.82 -0.01; N(l) -1.93 3.27 1.14; N(l) 3.15 3.57 1.21; N(l) 0.51 -4.24 1.17"}, "run_times": ["a search for a fragment's layers with the learned potential PET-MAD (100 atoms): 1,037 s on 16 vCPUs (AMD EPYC).", "anneals by molecular dynamics, and relaxations with a learned potential, and not DFT (76 atoms): 99 s on one shared H100.", "relaxations with a learned potential, and not DFT, 2 runs (76 to 83 atoms): 1 to 2 s each on one shared H100.", "rev-vdW-DF2 relaxation of a slab in our DFT code, 11 runs (76 to 83 atoms): 44 to 803 s each on 16 vCPUs (AMD EPYC, Intel Xeon).", "rev-vdW-DF2 single point on a slab in our DFT code, with a search for lower electronic states, 5 runs (76 to 83 atoms): 26 to 576 s each on 16 vCPUs (AMD EPYC).", "a search for a fragment's poses with the learned potential PET-MAD (71 atoms): 204 s on 16 vCPUs (AMD EPYC).", "a search for a fragment's poses among spectators with the learned potential PET-MAD, 2 runs (83 atoms): 210 to 514 s each on 16 vCPUs (AMD EPYC).", "r²SCAN+rVV10 single point on a slab in our DFT code, with a search for lower electronic states, 2 runs (76 to 83 atoms): 143 to 882 s each on 16 vCPUs (AMD EPYC, Intel Xeon).", "optB88-vdW single point on a slab in our DFT code, with a search for lower electronic states, 2 runs (76 to 83 atoms): 47 to 317 s each on 16 vCPUs (AMD EPYC).", "RPBE single point on a slab in our DFT code, with a search for lower electronic states, 2 runs (76 to 83 atoms): 56 to 343 s each on 16 vCPUs (AMD EPYC).", "rev-vdW-DF2 force constants of an adsorbate by finite differences in our DFT code, 2 runs (83 atoms): 544 to 704 s each on 16 vCPUs (AMD EPYC)."]}